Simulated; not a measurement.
{"formula": "Al2S3", "space_group": "Cc", "property": "electric field gradients and quadrupole couplings", "method": {"name": "r²SCAN", "program": "dft", "known_error": "In our tests on 74 crystals, 83 quadrupole couplings of various elements lay typically 10% from the measured ones, and within 25% four times in five, though small ones can be far off."}, "notes": ["The gradients are for atoms at rest. Vzz is the tensor's principal value of largest size. A coupling is the size of eQVzz/h, for the isotope's tabulated quadrupole moment Q (Stone, IAEA, INDC(NDS)-0833, 2021). A site's number counts its element's sites in the structure's order.", "The remaining notes are on the crystal's structure and ground state.", "The gap in r²SCAN is typically 20 to 30% too narrow, by our tests."], "caution": "The crystal's structure or ground state is in some doubt; see the notes after the results.", "structure": {"cell": {"a": 6.414, "b": 11.27, "c": 6.36, "beta": 108.66}, "sites": [["Al", "4a", 0, 0.0843, 0], ["Al", "4a", 0.0318, 0.2529, 0.5029], ["S", "4a", 0.1423, 0.4095, 0.3679], ["S", "4a", 0.1431, 0.0799, 0.3798], ["S", "4a", 0.1518, 0.2458, 0.8834]], "relaxed_in": "r²SCAN", "starting_structure": "a calculated one from the Alexandria database"}, "values": {"sites": {"Al1": {"Vzz_1e21_V_per_m2": -2.15, "asymmetry": 0.31, "Vzz_axis": "towards a neighbouring S", "isotope": "27Al", "quadrupole_coupling_size_MHz": 7.63, "highest_NQR_line_MHz": 2.25}, "Al2": {"Vzz_1e21_V_per_m2": -2.16, "asymmetry": 0.19, "Vzz_axis": "towards a neighbouring S", "isotope": "27Al", "quadrupole_coupling_size_MHz": 7.64, "highest_NQR_line_MHz": 2.28}, "S1": {"Vzz_1e21_V_per_m2": -8.26, "asymmetry": 0.69, "isotope": "33S", "quadrupole_coupling_size_MHz": 13.9, "highest_NQR_line_MHz": 7.46}, "S2": {"Vzz_1e21_V_per_m2": -7.86, "asymmetry": 0.06, "isotope": "33S", "quadrupole_coupling_size_MHz": 13.2, "highest_NQR_line_MHz": 6.6}, "S3": {"Vzz_1e21_V_per_m2": -8.72, "asymmetry": 0.07, "isotope": "33S", "quadrupole_coupling_size_MHz": 14.6, "highest_NQR_line_MHz": 7.32}}}, "ground_state": {"method": "r²SCAN", "program": "dft", "energy_above_hull_meV_per_atom": 7, "magnetic_order": "none"}, "notes_on_the_results": {"notes": ["By Löwdin's projections, Al1's p orbital along the axis of Vzz holds 0.55 electrons, and the two across it 0.51 each on average; Al2's p orbital along the axis of Vzz holds 0.54 electrons, and the two across it 0.51 each on average. These counts move charge from anions to cations, so they compare only between sites with like neighbours, and to about 0.03 electron. In our tests an imbalance of under 0.2 electron followed the gradient poorly.", "The remaining notes are on the crystal's structure and ground state.", "The crystal lies 7 meV per atom above another structure of this formula, one from the Materials Project in space group I4_1/amd."]}, "run_times": {"this_property": ["r²SCAN single point with electric field gradients (10 atoms, 192 k-points): 16 s on 4 vCPUs (AMD EPYC).", "r²SCAN single point (10 atoms, 192 k-points): 23 s on 4 vCPUs (AMD EPYC).", "Together these used 2.6 vCPU-minutes."]}}